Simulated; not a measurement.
{"formula": "CsCdP3O9", "space_group": "Pnma", "property": "point defect", "of": {"defect": "In on Cd's site"}, "method": {"name": "DD-RSH-CAM supercell at one k-point, with the atoms held where r²SCAN left them after a search in PBEsol, and corrected for its size", "program": "VASP 6.6.1, with our DFT code for the band gap and the permittivities, and pydefect 0.10.1 for the correction", "known_error": "Seventeen donors' levels were 0.19 eV from measured ones on average, but the six deeper than 0.1 eV were 0.4 off and the worst 1.7."}, "notes": ["Charges from +1 to −1 were calculated, in a supercell of 112 atoms whose images lie 12.2 Å apart. There, at one mean-value k-point, away from Γ, VASP relaxed eleven defect structures with PBEsol, and then, with r²SCAN, the best at each charge that the defect held. A relaxation stops, often at its first step in the second functional, once it is predicted to gain under 4 meV more in the first or 8 meV in the second, and that gain is counted. One that runs out of steps may have up to 50 meV left. The size correction (after Kumagai and Oba) uses a static permittivity of 5.2 to 6.8 by axis.", "Only the nearest neighbours are listed, so longer bonds may be left out.", "In our tests on nine oxides of Zn, Cd or main-group metals, DD-RSH-CAM's gap was always wider than the measured one, by 0.7 eV on average. So this gap may be too wide, and levels may lie nearer one edge or both than is given.", "The remaining notes are on the crystal's structure and ground state.", "The gap in r²SCAN is typically 20 to 30% too narrow, by our tests."], "structure": {"cell": {"a": 9.622, "b": 7.533, "c": 12.69}, "sites": [["Cs", "4c", 0.1141, 0.25, 0.0838], ["Cd", "4c", 0.4857, 0.25, 0.7212], ["P", "4c", 0.2042, 0.25, 0.5412], ["P", "8d", 0.2479, 0.0517, 0.3506], ["O", "4c", 0.0966, 0.25, 0.6237], ["O", "4c", 0.293, 0.25, 0.3159], ["O", "4c", 0.3553, 0.25, 0.5681], ["O", "8d", 0.121, 0.049, 0.8679], ["O", "8d", 0.1431, 0.5143, 0.2744], ["O", "8d", 0.1735, 0.0852, 0.4624]], "relaxed_in": "r²SCAN", "starting_structure": "a measured one from the Crystallography Open Database"}, "values": {"host_band_gap_eV": 9.56, "stable_charges": [1, -1], "transition_levels": [{"charges": "+1/-1", "above_valence_band_eV": 7.31, "below_conduction_band_eV": 2.25}]}, "ground_state": {"method": "r²SCAN", "program": "our DFT code", "energy_above_hull_meV_per_atom": 0, "magnetic_order": "none"}, "notes_on_the_results": {"notes": ["VASP then ran DD-RSH-CAM on three of the defect's structures and on the perfect cell, with the atoms held. Those are the states that were stable in r²SCAN or might become so, and the hybrid hasn't tested any other charge. The valence-band top is the perfect cell's highest level, moved by r²SCAN's step from its k-point to the true top, and the gap of 9.6 eV is DD-RSH-CAM's by our DFT code. DD-RSH-CAM's share of exact exchange falls from 100% at short range to 42% at long range, which is the inverse of the crystal's electronic permittivity, and is half way between at 0.4 Å.", "As the Fermi level rises through the gap, the defect's charge goes from +1 to −1. (+1/−1) lies 7.31 eV above the valence-band top and 2.25 eV below the conduction-band bottom. It takes more than one electron at once (negative U), and there the charge 0 lies 0.21 eV higher.", "Counting from the valence-band top, the study from r²SCAN's energies, in HSE06's gap of 6.4 eV, has (+1/−1) at 5.00 eV. That puts (+1/−1) 1.42 eV below HSE06's conduction-band bottom.", "At a charge of +1, it has 6 O at 2.14 to 2.17 Å, where Cd had 6 O at 2.24 to 2.31 Å. At a charge of −1, it has 6 O at 2.54 to 2.70 Å, where Cd had 6 O at 2.24 to 2.31 Å, and lies 0.3 Å off the site, and one O atom has moved 0.9 Å off its site."]}, "run_times": {"this_property": ["Our DFT code, r²SCAN DFPT permittivity and Born charges with their ground state (56 atoms, 12 k-points, further k-points of its own for the field's response): 94 s on 16 vCPUs (Intel Xeon).", "Our DFT code, RPA@r²SCAN dielectric matrix at one q-point with its ground state (56 atoms, 1 k-point, 3,837 empty bands, 100 eV screening cutoff): 6.8 min on 16 vCPUs (Intel Xeon).", "Our DFT code, DD-RSH-CAM single point (56 atoms, 8 k-points): 5.3 min on 32 vCPUs (Intel Xeon).", "Our DFT code, DD-RSH-CAM's screened stand-in single point with band energies (56 atoms, 8 k-points, bands at 1 k-point): 7.4 min on 32 vCPUs (Intel Xeon).", "Our DFT code, r²SCAN single point (56 atoms, 12 k-points): 29 s on 4 vCPUs (AMD EPYC).", "Our DFT code, HSE06 single point with band energies (56 atoms, 8 k-points, bands at 1 k-point): 3.2 min on 32 vCPUs (AMD EPYC).", "Our DFT code, r²SCAN single point with band energies (56 atoms, 24 k-points, bands at 4 k-points): 18 s on 16 vCPUs (AMD EPYC).", "Our DFT code, r²SCAN DFPT Γ-point phonons, permittivity and Born charges with their ground state (56 atoms, 12 k-points, further k-points of its own for the field's response): 4.2 min on 16 vCPUs (AMD EPYC).", "pydefect, finite-size charge corrections, 12 runs: 2 to 4 s each on 4 vCPUs, summing to 31 s.", "Its runs, timed or not, include those on the perfect crystal, and the semilocal search for the defect's structures."]}}